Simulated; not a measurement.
{"formula": "Ag2S3", "space_group": "Fdd2", "property": "core-level shift in X-ray photoemission", "of": {"line": "Ag 3d", "reference": "silver, in space group 225"}, "method": {"name": "r²SCAN without spin–orbit coupling, with a core electron taken out of one atom in a supercell of 30 atoms, and the valence electrons relaxed (ΔSCF). Our own script subtracts the reference crystal's result", "program": "VASP 6.6.1, with our DFT code and pydefect 0.10.1 for a charged supercell's images", "known_error": "In our tests on 31 lines of mostly covalent crystals with a gap and no oxygen or halogen, it missed the measured shifts by 0.3 eV on average, usually too high, and by about 0.9 in diamond, AlN and ZnS, while in ionic oxides most shifts were about 1 eV too high."}, "notes": ["The hole leaves the supercell charged. The screening part includes a correction of +0.34 eV for its periodic images, with the electrons' permittivity of 5.8 to 8.9 that our DFT code gives in r²SCAN.", "Counted from the valence band's top, as the known error's measurements of such crystals are too, a shift tells as much of that top as of the atom's charge. Counted from the Fermi level, as most spectra are, the line would lie higher by up to that top's real distance from the conduction band. The top is r²SCAN's, whose error differs between kinds of state, so a small shift between two crystals with unlike tops may be the functional's.", "A positive shift is a higher binding energy than the reference's. The initial-state part is from the level's depth in the ground state, and the screening part is positive where the hole is screened less well than in the reference. Satellites, vibrations and surfaces are left out.", "The level's depth is from the crystal's own cell, and the screening part from two runs of the supercell with the same settings, with the hole and without. There the hole's atom is a species of its own, and the others may have softer PAW files.", "The reference was calculated at its measured structure.", "The remaining notes are on the crystal's structure and ground state.", "r²SCAN+rVV10 puts Cu's and Ag's filled d levels too high, so such a compound's gap is typically 0.6 to 1.1 eV too narrow, and can close."], "structure": {"cell": {"a": 12.162, "b": 16.744, "c": 4.385}, "sites": [["Ag", "16b", 0.049, 0.2071, 0], ["S", "8a", 0, 0, 0.3305], ["S", "16b", 0.1077, 0.0624, 0.0461]], "relaxed_in": "r²SCAN+rVV10", "starting_structure": "a calculated one from the Alexandria database"}, "values": {"binding_energy_from_the_valence_band_top_eV": 368.53, "binding_energy_shift_eV": 0.23, "initial_state_part_eV": -0.53, "screening_part_eV": 0.77, "counted_from": "the valence band's top", "reference_counted_from": "the Fermi level"}, "ground_state": {"method": "r²SCAN+rVV10", "program": "our DFT code", "energy_above_hull_meV_per_atom": 113, "magnetic_order": "none"}, "run_times": {"this_property": ["Our DFT code, r²SCAN DFPT permittivity and Born charges with their ground state (10 atoms, 192 k-points, further k-points of its own for the field's response): 35 s on 16 vCPUs (AMD EPYC).", "pydefect, image-charge correction: 2 s on 4 vCPUs (Intel Xeon).", "Its runs, timed or not, include those on its reference."]}}